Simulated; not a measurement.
{"series": "Crystals of M(C13H35N3Si3)Cl (C13H35N3Si3 is C[Si](C)(C)[N-]CCN(CC[N-][Si](C)(C)C)[Si](C)(C)C)", "what_changes": "the metal M, or the crystal's form", "about": "These values are gathered from the members' own records, and the series may have further members that aren't given here. A pair of members is compared in the methods that have both. The methods disagree on it if two put it in opposite orders, each by more than any stated margin, and it's otherwise too close to tell if one is within that margin. Signs are counted likewise. A percentage is null where the mean size is within the margin. Agreement between methods doesn't show that they're right.", "quantities": [{"quantity": "the static energy of sublimation, in kJ/mol", "methods_and_checks": ["Plane-wave PAW DFT in VASP 6.6.1, at 520 eV, without spin–orbit coupling. rev-vdW-DF2 relaxed the crystal, with its cell and in its starting symmetry unless a mode at Γ proved clearly unstable, and the free molecule. r²SCAN-D4, r²SCAN+rVV10 and, in all but the dearest crystals, PBE0-D4 are single points on those structures. The compound is taken to stay this crystal and to evaporate whole: melting, other crystal forms, the loss of a ligand and decomposition weren't calculated, so a value doesn't show that it can be sublimed. In a check against measurements, rev-vdW-DF2 met our marks for enthalpies and temperatures, but missed our mark for changes between like compounds. They're mostly halides, carbonyls, cyclopentadienyls and β-diketonates, with no amide or alkoxide. Some vibrations, single points and gases' shapes were redone after its first scores. On 69 measured crystals the enthalpy's mean error was 13% in rev-vdW-DF2, 13% in r²SCAN-D4, 19% in r²SCAN+rVV10 and 11% in PBE0-D4, with biases of +8%, +3%, +17% and +3%. Part of that is the measurements', as two of one compound differ by 13% on average, in the 39 that have several. In rev-vdW-DF2 the change between 92 like pairs was off by 14 kJ/mol (81% of its mean size), with the right sign in 40 of the 53 changes of 10 kJ/mol or more. On 29, the kelvins at which a measured pressure is reached were off by 8%, 12%, 8% and 12%, in that order of methods, and the pressures by a mean 1.0, 1.6, 1.0 and 1.7 powers of ten. For the 16 metal-organics, hypothetical packings included, log10 of the calculated pressure over the measured one averaged +1.2, +1.9, +0.1 and +2.4, and 9 M(acac)3's entropies of sublimation were 12 to 20% too high, which r²SCAN+rVV10's high enthalpies offset. Hypothetical packings were off by 24% in 25 enthalpies and 15% in 6 temperatures, in rev-vdW-DF2. The worst temperature, ZrBr4's, was off by -44%."], "members": [{"member": "Al(C13H35N3Si3)Cl in P2_1/c, COD 4117153", "rev-vdW-DF2": 134.8, "r²SCAN-D4": 119.6, "r²SCAN+rVV10": 133.2, "PBE0-D4": 118.7}, {"member": "Ga(C13H35N3Si3)Cl in P2_1/c, hypothetical, packed as its analogue in COD 4117153", "rev-vdW-DF2": 133.8, "r²SCAN-D4": 121.0, "r²SCAN+rVV10": 133.2, "PBE0-D4": 121.0}], "agreement": {"margin": 2.0, "all methods": {"on_each_member's_sign": {"agree": 2, "disagree": 0}, "on_each_pair's_order": {"agree": 0, "disagree": 0, "too_close_to_tell": 1}}, "r²SCAN-D4 against rev-vdW-DF2": {"on_each_member's_sign": {"agree": 2, "disagree": 0}, "on_each_pair's_order": {"agree": 0, "disagree": 0, "too_close_to_tell": 1}, "mean_difference": -14.0, "mean_absolute_difference_as_percent_of_the_mean_size": 10.4, "mean_absolute_difference_in_changes_between_members_as_percent_of_their_mean_size": null}, "r²SCAN+rVV10 against rev-vdW-DF2": {"on_each_member's_sign": {"agree": 2, "disagree": 0}, "on_each_pair's_order": {"agree": 0, "disagree": 0, "too_close_to_tell": 1}, "mean_difference": -1.1, "mean_absolute_difference_as_percent_of_the_mean_size": 0.8, "mean_absolute_difference_in_changes_between_members_as_percent_of_their_mean_size": null}, "PBE0-D4 against rev-vdW-DF2": {"on_each_member's_sign": {"agree": 2, "disagree": 0}, "on_each_pair's_order": {"agree": 0, "disagree": 0, "too_close_to_tell": 1}, "mean_difference": -14.5, "mean_absolute_difference_as_percent_of_the_mean_size": 10.8, "mean_absolute_difference_in_changes_between_members_as_percent_of_their_mean_size": null}}}]}